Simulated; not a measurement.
{"formula": "BiMnVO5", "space_group": "P-1", "property": "effective masses", "method": {"name": "r²SCAN+U without spin–orbit coupling or phonons, as the bare bands' conductivity masses, averaged over each edge's carriers at 300 K", "program": "The DFT code and BoltzTraP2 26.3.1"}, "notes": ["A carrier's mass is the harmonic mean over directions.", "The distance to the next band is the least at one k-point, among the states within 0.1 eV of the edge.", "Spin–orbit coupling on its heavy atoms can change the masses markedly.", "The moments are held in their order, which a real crystal may have lost at 300 K. Another order, even of nearly the same energy, can halve or double a heavy mass.", "These masses can depend strongly on the U, and with the same U two codes differed by a quarter in one of our tests. Real carriers in such a crystal may hop as small polarons, which are left out.", "The remaining notes are on the crystal's structure and ground state.", "In our tests on oxides, the gap in r²SCAN with a U missed measured ones by 0.5 eV on average, and was about as often too wide as too narrow.", "r²SCAN+U can choose the wrong magnetic order, or give one to a crystal that really has none."], "caution": "Some of these results are doubtful; see the notes after them.", "values": {"electron_mass_mₑ": 3.1, "electron_masses_by_direction_mₑ": {"at 4° from c": 1.4, "at 8° from the normal to the ac plane": 6.2, "at 14° from a": 12}, "electron_density_of_states_mass_mₑ": 5.8, "effective_density_of_conduction_states_at_300_K_per_cm3": 3.5e+20, "distance_to_the_next_conduction_band_of_its_spin_eV": 0.0, "hole_mass_mₑ": 4.1, "hole_masses_by_direction_mₑ": {"at 24° from [011]": 2.7, "at 15° from [01−1]": 3.2, "at 6° from the normal to the bc plane": 24}, "hole_density_of_states_mass_mₑ": 5.0, "effective_density_of_valence_states_at_300_K_per_cm3": 2.8e+20, "distance_to_the_next_valence_band_of_its_spin_eV": 0.03}, "structure": {"cell": {"a": 5.806, "b": 6.078, "c": 7.246, "alpha": 107.65, "beta": 100.42, "gamma": 108.58}, "sites": [["Bi", "2i", 0.3047, 0.7054, 0.2455], ["Mn", "1a", 0, 0, 0], ["Mn", "1b", 0, 0, 0.5], ["V", "2i", 0.3159, 0.6629, 0.73], ["O", "2i", 0.056, 0.6416, 0.8271], ["O", "2i", 0.072, 0.8959, 0.2351], ["O", "2i", 0.2798, 0.3748, 0.5847], ["O", "2i", 0.3275, 0.8502, 0.5774], ["O", "2i", 0.4162, 0.2194, 0.0751]], "relaxed_in": "r²SCAN+U (U = 1.7 eV on Mn and 1 eV on V)", "starting_structure": "a calculated one from the Alexandria database"}, "ground_state": {"method": "r²SCAN+U", "program": "dft", "energy_above_hull_meV_per_atom": 34, "magnetic_order": "antiferromagnetic"}, "notes_on_the_results": {"notes": ["The magnetic cell is twice as large as the crystal's primitive cell. That folds the bands, so the next band can be the same one, brought from another wavevector.", "The remaining notes are on the crystal's structure and ground state.", "The crystal's relaxation began in space group C2/c with 16 atoms in the primitive cell, and didn't keep that symmetry.", "The crystal lies 34 meV per atom above another structure of this formula, one from the Materials Project in space group P-1 too but with its atoms arranged differently."], "on_the_method": {"known_error": "We have no test on magnets or on bands as narrow as its electrons' and holes', whose masses depend strongly on the functional and the U, and whose real carriers often hop as small polarons."}}, "run_times": {"this_property": ["r²SCAN+U single point with band energies, 5 runs (32 atoms, 96 k-points, spin-polarised): from 52 s (bands at 71 k-points) to 3.7 min (bands at 320 k-points) on 16 vCPUs (AMD EPYC), summing to 11 min.", "BoltzTraP2, band interpolation and Boltzmann transport (32 atoms, 18 bands, 560 irreducible k-points): 10 s on 4 vCPUs (AMD EPYC).", "Together these used 3.0 vCPU-hours."]}}